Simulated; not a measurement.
{"formula": "La3Mg7Zn4", "space_group": "C2/m", "property": "electric field gradients and quadrupole couplings", "method": {"name": "r²SCAN", "program": "dft", "known_error": "In our tests on 74 crystals, none a known magnet or with a U, 83 quadrupole couplings lay typically 10% from the measured ones, but small ones can be far off, and in four salts with nearly degenerate d orbitals Fe's Mössbauer splittings were mostly 1.6 to 3 times too large."}, "notes": ["The gradients are for atoms at rest. Vzz is the tensor's principal value of largest size. A coupling is the size of eQVzz/h, for the isotope's tabulated quadrupole moment Q (Stone, IAEA, INDC(NDS)-0833, 2021). A site's number counts its element's sites in the structure's order.", "The gradients are those of the magnetic state, whose order, uneven filling of the orbitals or slight distortion can give a site a gradient or an asymmetry that the structure's symmetry forbids. Where it makes a site's atoms differ, the largest is given. An NQR line leaves out the hyperfine field of that order, which would split it."], "caution": "Some of these results are doubtful; see the notes after them.", "structure": {"cell": {"a": 17.232, "b": 4.771, "c": 9.641, "beta": 123.09}, "sites": [["La", "2a", 0, 0, 0], ["La", "4i", 0.2997, 0, 0.2866], ["Mg", "2c", 0, 0, 0.5], ["Mg", "4i", 0.1598, 0, 0.4312], ["Mg", "4i", 0.3305, 0, 0.9751], ["Mg", "4i", 0.4945, 0, 0.693], ["Zn", "4i", 0.131, 0, 0.8477], ["Zn", "4i", 0.3431, 0, 0.7142]], "relaxed_in": "r²SCAN", "starting_structure": "a calculated one from the Alexandria database"}, "values": {"sites": {"La1": {"Vzz_1e21_V_per_m2": -9.91, "asymmetry": 0.78, "Vzz_axis": "at 60° to its shortest bond (to Zn)", "isotope": "139La", "quadrupole_coupling_size_MHz": 49.4, "highest_NQR_line_MHz": 9.88}, "La2": {"Vzz_1e21_V_per_m2": 7.92, "asymmetry": 0.25, "Vzz_axis": "at 62° to its shortest bond (to Zn)", "isotope": "139La", "quadrupole_coupling_size_MHz": 39.4, "highest_NQR_line_MHz": 8.4}, "Mg1": {"Vzz_1e21_V_per_m2": -0.87, "asymmetry": 0.99, "isotope": "25Mg", "quadrupole_coupling_size_MHz": 4.2, "highest_NQR_line_MHz": 1.11}, "Mg2": {"Vzz_1e21_V_per_m2": -0.75, "asymmetry": 0.61, "isotope": "25Mg", "quadrupole_coupling_size_MHz": 3.62, "highest_NQR_line_MHz": 1.02}, "Mg3": {"Vzz_1e21_V_per_m2": 0.7, "asymmetry": 0.98, "isotope": "25Mg", "quadrupole_coupling_size_MHz": 3.38, "highest_NQR_line_MHz": 0.895}, "Mg4": {"Vzz_1e21_V_per_m2": -0.85, "asymmetry": 0.08, "isotope": "25Mg", "quadrupole_coupling_size_MHz": 4.11, "highest_NQR_line_MHz": 1.23}, "Zn1": {"Vzz_1e21_V_per_m2": -2.4, "asymmetry": 0.66, "isotope": "67Zn", "quadrupole_coupling_size_MHz": 7.09, "highest_NQR_line_MHz": 1.99}, "Zn2": {"Vzz_1e21_V_per_m2": 1.78, "asymmetry": 0.31, "isotope": "67Zn", "quadrupole_coupling_size_MHz": 5.26, "highest_NQR_line_MHz": 1.55}}}, "ground_state": {"method": "r²SCAN", "program": "dft", "energy_above_hull_meV_per_atom": 35, "magnetic_order": "ferromagnetic", "kind_of_order_is_decided_in_this_method": false}, "notes_on_the_results": {"notes": ["At Mg1, Mg2, Mg3, Mg4, Zn1 and Zn2, a coarser mesh of k-points may change the gradient by up to a quarter, or by 0.04 × 10²¹ V/m² where it is small.", "Where the asymmetry is near 1, Vzz's sign and axis say little.", "The remaining notes are on the crystal's structure and ground state.", "The magnetic order is undecided, since no order with opposed spins was tried. DFT often gives a metal weak moments that the real one lacks, so this one's may not be real."]}, "run_times": {"this_property": ["r²SCAN single point with electric field gradients, 2 runs (14 atoms, spin-polarised): 50 s (288 k-points) and 2.2 min (675 k-points) on 16 vCPUs (AMD EPYC)."]}}